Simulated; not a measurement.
{"formula": "YAg5", "space_group": "F-43m", "property": "Bader charges", "method": {"name": "r²SCAN, with Bader's analysis of the density", "program": "our DFT code", "known_error": "In our tests on over 100 crystals, our DFT code's and VASP's mean charges of an element differed by 0.01 e in the median, and by about 0.3 e at most, in perchlorates, where our DFT code's match a calculation with all the electrons."}, "notes": ["A Bader charge is not an oxidation state: in a salt it's usually smaller, and in an alloy it also counts how the atoms share the space.", "Our own script averages the atoms' charges, and gives any maximum of the density on a bond between two like atoms of a non-metal or metalloid to those atoms.", "Electrons between the atoms, as in an electride, count as an atom's unless the density has a maximum there."], "caution": "The crystal's structure or ground state is in some doubt; see the notes after the results.", "structure": {"cell": {"a": 7.758}, "sites": [["Y", "4a", 0, 0, 0], ["Ag", "4c", 0.25, 0.25, 0.25], ["Ag", "16e", 0.6245, 0.6245, 0.6245]], "relaxed_in": "r²SCAN", "starting_structure": "a calculated one from the Alexandria database"}, "values": {"mean_charges_e": {"Y": 1.75, "Ag": -0.35}, "mean_basin_volumes_Å3": {"Y": 16.4, "Ag": 20.1}}, "ground_state": {"method": "r²SCAN", "program": "our DFT code", "energy_above_hull_meV_per_atom": 30, "magnetic_order": "none"}, "notes_on_the_results": {"notes": ["The remaining notes are on the crystal's structure and ground state.", "Learned potentials relaxed some other structures of this formula and put them higher, and DFT didn't calculate them, so one may still be lower."]}, "run_times": {"this_property": ["Our DFT code, r²SCAN single point with Bader charges (6 atoms, 9×9×9 k-mesh): 12 s on 4 vCPUs (AMD EPYC)."]}}